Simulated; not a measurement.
{"formula": "Ba3Er2Cu2PtO10", "space_group": "C2/m", "property": "magnetic ordering temperature, exchange couplings and magnons", "method": {"name": "r²SCAN+U (U = 3 eV on Cu) fit to collinear orders' energies, with a classical Monte Carlo", "program": "Our DFT code and UppASD 6.0.2", "known_error": "Our tests had too few crystals with such spins to give its error."}, "notes": ["The couplings are from the energies of collinear orders, with the relaxed crystal held. 16 runs were made, in cells of up to 36 atoms. The k-meshes have 18 to 36 points.", "The magnons are from linear spin-wave theory without anisotropy.", "Without a U, this fit gave KCuF₃ five times its measured temperature, so with spins on Cu its temperatures may be far too high.", "The Curie–Weiss temperature is much rougher than an ordering temperature, and can have the wrong sign where couplings compete.", "A coupling's neighbours are the number of such pairs that an atom of its first site has, on average.", "With the same couplings, quantum spins S would have mean-field and Curie–Weiss temperatures (S + 1)/S times as large as these classical ones.", "With a U the couplings and magnons may still be too strong. Classical spins order too low, which can hide that in the temperature.", "The values leave out spin–orbit coupling.", "The remaining notes are on the crystal's structure and ground state.", "Er is calculated as trivalent, with its 4f electrons held in the core, so their moment and levels are left out. Its PAW file is pslibrary's, regenerated with an added f projector that was set by agreement with VASP.", "The ground state's band edges weren't searched for again with spin–orbit coupling, so its gap with that may be too wide. VASP's runs for spin–orbit coupling didn't start from the ground state's filling of the orbitals, and with a U they may have ended in others.", "In our tests on ten oxides and oxychlorides of divalent Cu, the gap in r²SCAN with a U missed measured ones by 0.4 eV on average, and was from 1.0 too narrow to 0.4 too wide.", "With spin–orbit coupling a gap in r²SCAN+U is usually too narrow, so it needn't be nearer the real one than the gap without.", "The ground state's values with spin–orbit coupling are our DFT code's without it, plus the changes that VASP finds in r²SCAN+U, since our DFT code can't add it with our PAW files that hold 4f electrons in the core.", "r²SCAN+U can choose the wrong magnetic order, or give one to a crystal that really has none.", "Where Cu is beyond divalent, the gap and the moments can be false: r²SCAN with a U gave both to LaCuO₃, whose films are paramagnetic metals (Wang et al., arXiv:2504.07369, 2025)."], "structure": {"cell": {"a": 12.441, "b": 5.803, "c": 7.352, "beta": 105.78}, "sites": [["Ba", "2a", 0, 0, 0], ["Ba", "4i", 0.1525, 0, 0.5391], ["Er", "4i", 0.3104, 0, 0.1255], ["Cu", "4i", 0.4094, 0, 0.7979], ["Pt", "2d", 0, 0.5, 0.5], ["O", "4i", 0.3329, 0, 0.4505], ["O", "8j", 0.0189, 0.2806, 0.7208], ["O", "8j", 0.1841, 0.271, 0.1261]], "relaxed_in": "r²SCAN+U (U = 3 eV on Cu)", "starting_structure": "a calculated one from the Materials Project"}, "values": {"neel_temperature_without_4f_moments_K": 8.0, "mean_field_temperature_without_4f_moments_K": 13, "curie_weiss_temperature_without_4f_moments_K": -11, "model_keeps_the_order": true, "magnon_bandwidth_meV": 7.0, "fastest_magnon_speed_km_per_s": 4.3, "slowest_magnon_speed_km_per_s": 1.8, "mean_spins_with_what_they_induce_μB": {"Cu": 1.0}, "chief_couplings": [{"pair": "Cu–Cu", "distance_Å": 3.2, "neighbours": 1, "spins": "opposed", "J_meV": -0.95}, {"pair": "Cu–Cu", "distance_Å": 5.44, "neighbours": 1, "spins": "opposed", "J_meV": -0.84}, {"pair": "Cu–Cu", "distance_Å": 5.8, "neighbours": 2, "spins": "parallel", "J_meV": -0.03}, {"pair": "Cu–Cu", "distance_Å": 6.28, "neighbours": 2, "spins": "opposed", "J_meV": -0.64}, {"pair": "Cu–Cu", "distance_Å": 6.63, "neighbours": 2, "spins": "opposed", "J_meV": -0.01}, {"pair": "Cu–Cu", "distance_Å": 6.86, "neighbours": 4, "spins": "parallel", "J_meV": 0.05}]}, "ground_state": {"method": "r²SCAN+U", "program": "our DFT code", "energy_above_hull_meV_per_atom": 0, "magnetic_order_without_4f_moments": "antiferromagnetic"}, "notes_on_the_results": {"notes": ["They are fitted to E = −Σ J e·e over pairs of unit vectors, so a positive J favours parallel spins. There are 7 couplings, out to 6.9 Å, which take in those of longer bonds. Of the couplings, 1 is too small to tell from none, and taken as none. The fit misses the energies by 0.00 meV per spin, where those energies span 3.1 meV per spin. The 4f spins of Er are left out, since those electrons are held in the core. So these results are for the other spins alone. In the real crystal the 4f spins couple to those, which can change the order, its temperature and its magnons, most where the other spins' own couplings are weak.", "All of one atom's couplings add up to: Cu +3.24 meV. In such a sum each counts as positive where it favours this order. In the model, parallel spins lie 3.1 meV per spin above this order, with the structure held.", "In the model this order is stable against every small turn, so no spiral, canting or other order lies lower."]}, "run_times": {"this_property": ["Our DFT code, r²SCAN+U single point, 2 runs (18 atoms, 36 k-points, spin-polarised): 21 to 31 s each on 4 vCPUs (AMD EPYC).", "Our DFT code, r²SCAN+U single point, 14 runs (36 atoms, spin-polarised): from 14 s to 47 s (both of those: 18 k-points) on 16 vCPUs (AMD EPYC), summing to 5.1 min.", "UppASD, classical Heisenberg Monte Carlo temperature scan with the model's ground state and spin waves (2 spins and 12 couplings per cell, supercells of some thousands of spins): 17 s on 16 vCPUs (AMD EPYC).", "Together these used 90 vCPU-minutes."]}}